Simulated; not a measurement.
{"reaction": "SeMe2 + H2O → SeMe(OH) + CH4", "what": "Exchange of Me in dimethylselenium with H2O, in the gas", "ligands": {"Me": "methyl", "OH": "hydroxo"}, "about": "Each species is calculated as one uncharged molecule in vacuum, in its lowest form found, whatever its form in a real solid, liquid or vapour. Molecules are chosen to fill series, and some have never been made.", "series": ["Exchange of Me in MMe2 with H2O, in the gas", "Exchange of X in SeX2 with H2O, in the gas"], "method": {"program": "The DFT code, in Gaussian basis sets, with all electrons and scalar relativity (X2C).", "structures": "Shapes, conformers and spins were searched with the learned potential OrbMol-v2. The lowest few of each spin were then relaxed in PBE0-D3(BJ), which also gave the harmonic vibrations. That used x2c-TZVPPall on C and H, and the energies' basis on other atoms.", "energies": "Single points on those structures, each with a search for lower electronic states, in x2c-TZVPPall (quadruple zeta from K on) with added diffuse functions, and with no counterpoise correction. Open shells are unrestricted, and so is a singlet where that lowers it. Each species has the spin that is lowest in ωB97M-V, which is the main method. ωB97M(2) is a double hybrid.", "CCSD(T)": "On restricted Hartree–Fock orbitals, in x2c-TZVPPall, plus MP2's change on going to x2c-QZVPPall with added diffuse functions. Hf to Hg instead have cc-pwCVTZ-PP and cc-pwCVQZ-PP, with core potentials. The valence is correlated, with any shells just under it, and the rest is frozen. It isn't extrapolated to a complete basis.", "thermal_terms": "An ideal gas at 1 bar, of rigid rotors with PBE0-D3(BJ)'s unscaled harmonic vibrations. The entropy of modes under about 100 cm⁻¹ is damped by Grimme's formula. Only one conformer counts, so entropies and free energies of floppy molecules are rough. All the methods share these terms, and the spin–orbit shift.", "charges_and_bond_orders": "Intrinsic charges and spin populations come from the DFT code's own form of intrinsic atomic orbitals, and bond orders are Wiberg–Mayer indices in similar orbitals.", "spin_orbit_coupling": "Only degenerate radicals' first-order lowering is counted, from their PBE0 orbitals, or for a free atom from the DFT code's built-in PBE atom."}, "check_against_measurements": "This reaction counts as unchecked, as the check had too few cases like it. On 30 measured exchange enthalpies (nearly all the mean, per ligand, of replacing all of a centre's halides, methyls or hydrides with HF or water), ωB97M-V is off by a mean of 5 kJ/mol (11%), and passes the marks that were set beforehand.", "check_of_the_search": "Of 139 random reactions that were searched again, with 2.5 times the effort and other random starts, 0 of 263 species and 2 of 32 saddles came out over 4 kJ/mol lower. The largest fall in a barrier was 41 kJ/mol (13%). The reaction enthalpies moved by a mean of 0.1 kJ/mol (0.04%). That leaves out 1 whose repeat hadn't ended.", "products_less_reactants": {"enthalpy_at_298_K_kJ_per_mol": {"ωB97M-V": 46.7, "PBE0-D3(BJ)": 50.9, "r²SCAN-D4": 43.5, "ωB97M(2)": 47.5, "CCSD(T)": 54.2}, "agreement": "The 5 values agree on its sign. They span 11 kJ/mol, or 23% of ωB97M-V's.", "its_parts_kJ_per_mol": {"ωB97M-V electronic energy": 48.3, "spin–orbit shift": 0.0, "PBE0-D3(BJ) zero-point energy": -0.6, "heating to 298 K": -1.0}, "PBE0-D3(BJ)_entropy_at_298_K_J_per_mol_K": 1, "ωB97M-V_Gibbs_energy_at_1_bar_kJ_per_mol": {"298 K": 46, "500 K": 46, "700 K": 47}, "D3(BJ)_dispersion's_part_of_PBE0's_value_kJ_per_mol": 2.5}, "barrier": {"path": "One step, in the reactant's spin, in which one molecule of the co-reactant binds to the centre, and passes a hydrogen to the leaving ligand's donor atom. No other mechanism was searched, and one may be faster. Any complex of the two reactants isn't calculated here. Where a Lewis acid meets a base such as NH3 or H2O, the barrier from their complex can be higher by 100 kJ/mol or more.", "search": "It's the lowest found in 16 tries with the learned potential OrbMol-v2, refined in PBE0-D3(BJ). It was followed downhill to both sides in PBE0-D3(BJ) too.", "check_against_measurements": "This kind of step is unchecked, as the check had no such case. A check on 9 measured activation energies (of β-hydride elimination from alkyls of B, Al and Ga, and of the decay of SiH4, Si2H6 and GeH4) missed its marks, as only 5 gave a saddle in PBE0. With ωB97M-V added for such saddles, 9 of the same cases give one, and ωB97M-V is off by a mean of 10 kJ/mol (6.3%), and most on Si2H6, whose saddle lies under its products. Its changes between like molecules are 83% off, and too few are clear for a verdict.", "from_the_separate_reactants_to_the_saddle_without_tunnelling": {"enthalpy_at_298_K_kJ_per_mol": {"ωB97M-V": 349.0, "PBE0-D3(BJ)": 333.9, "r²SCAN-D4": 315.8, "ωB97M(2)": 354.5, "CCSD(T)": 357.2}, "agreement": "The 5 values agree on its sign. They span 41 kJ/mol, or 12% of ωB97M-V's.", "its_parts_kJ_per_mol": {"ωB97M-V electronic energy": 364.0, "spin–orbit shift": 0.0, "PBE0-D3(BJ) zero-point energy": -10.2, "heating to 298 K": -4.8}, "PBE0-D3(BJ)_entropy_at_298_K_J_per_mol_K": -139, "ωB97M-V_Gibbs_energy_at_1_bar_kJ_per_mol": {"298 K": 391, "500 K": 419, "700 K": 446}, "D3(BJ)_dispersion's_part_of_PBE0's_value_kJ_per_mol": -6.0}, "saddle_in_PBE0-D3(BJ)": {"imaginary_wavenumber_cm⁻¹": 1796, "breaking": [{"bond": "O–H", "length_Å": 1.294, "order": 0.32}, {"bond": "Se–C", "length_Å": 2.575, "order": 0.3}], "forming": [{"bond": "C–H", "length_Å": 1.314, "order": 0.49}, {"bond": "Se–O", "length_Å": 2.148, "order": 0.52}], "moving_hydrogen's_intrinsic_charge_e": 0.28, "centre's_intrinsic_charge_e": 0.39, "atoms_Å": "Se 0.000 0.000 0.000; C -1.011 1.673 0.059; H -0.642 2.425 -0.632; H -0.789 1.977 1.090; H -2.083 1.526 -0.045; C -0.894 0.283 -2.398; H -1.919 0.477 -2.101; H -0.324 1.197 -2.522; H -0.889 -0.264 -3.349; O 0.363 -1.697 -1.267; H -0.306 -0.761 -1.859; H -0.217 -2.402 -0.960"}}, "rates": {"method": "Transition-state theory for this one path, with no tunnelling or recrossing, for a free precursor molecule in 100 Pa of the co-reactant. It's capped where the step or its reverse would outrun the collisions of hard spheres 5 Å across. Where the two bind by over about 90 kJ/mol, most of the precursor can be held as their complex, and reacts more slowly than this. It's the forward rate alone, in the high-pressure limit, so a small molecule at a reactor's pressure can be far slower, and a surface far faster. The rates aren't checked against measurements, and an error of 10 kJ/mol changes one 8-fold at 300 °C. The methods share their entropies, whose error can be tenfold too, and isn't in the spread.", "200 °C": {"log10_of_the_rate_per_s": {"ωB97M-V": -35.8, "PBE0-D3(BJ)": -34.2, "r²SCAN-D4": -32.2, "ωB97M(2)": -36.4, "CCSD(T)": -36.7}, "spread_across_methods_in_powers_of_ten": 4.6, "in_ωB97M-V": {"set_by": "the saddle", "ΔH_kJ_per_mol": 350, "log10_of_the_prefactor_of_exp(−ΔH/RT)_per_s": 2.8}}, "300 °C": {"log10_of_the_rate_per_s": {"ωB97M-V": -29.0, "PBE0-D3(BJ)": -27.7, "r²SCAN-D4": -26.0, "ωB97M(2)": -29.5, "CCSD(T)": -29.8}, "spread_across_methods_in_powers_of_ten": 3.8, "in_ωB97M-V": {"set_by": "the saddle", "ΔH_kJ_per_mol": 351, "log10_of_the_prefactor_of_exp(−ΔH/RT)_per_s": 3.0}}, "400 °C": {"log10_of_the_rate_per_s": {"ωB97M-V": -24.2, "PBE0-D3(BJ)": -23.0, "r²SCAN-D4": -21.6, "ωB97M(2)": -24.6, "CCSD(T)": -24.8}, "spread_across_methods_in_powers_of_ten": 3.2, "in_ωB97M-V": {"set_by": "the saddle", "ΔH_kJ_per_mol": 353, "log10_of_the_prefactor_of_exp(−ΔH/RT)_per_s": 3.2}}}, "species": [{"species": "SeMe2", "name": "dimethylselenium", "formula": "C2H6Se", "spin": "singlet", "starts_relaxed": {"by the learned potential": 16, "by DFT, until clearly higher": 1}, "in_PBE0-D3(BJ)": {"bonds_to_the_centre": [{"ligand": "Me", "count": 2, "distances_Å": {"Se–C": 1.939}, "bond_order": 1.02, "relaxed_force_constant_N_per_m": 267, "ligand's_intrinsic_charge_e": -0.07}], "angles_degrees": {"C–Se–C": [97]}, "centre's_charge_e": {"intrinsic": 0.15, "Bader": 0.18}, "dipole_moment_D": 1.46, "highest_filled_level_eV": -6.0, "orbital_gap_eV": 5.81, "zero_point_energy_kJ_per_mol": 195.4, "entropy_at_298_K_J_per_mol_K": 299, "strongest_harmonic_infrared_bands_[cm⁻¹,km/mol]": [[925, 10], [979, 15], [1464, 28], [3063, 41], [3156, 10]], "atoms_Å": "Se 0.000 0.000 0.000; C -1.216 1.236 0.868; H -1.281 2.164 0.303; H -0.809 1.442 1.856; H -2.201 0.783 0.971; C -0.981 -0.153 -1.666; H -1.974 -0.562 -1.485; H -1.053 0.818 -2.152; H -0.421 -0.835 -2.304"}}, {"species": "H2O", "name": "water", "formula": "H2O", "smiles": "O", "spin": "singlet"}, {"species": "SeMe(OH)", "name": "hydroxo(methyl)selenium", "formula": "CH4OSe", "spin": "singlet", "starts_relaxed": {"by the learned potential": 32, "by DFT, until clearly higher": 3}, "in_PBE0-D3(BJ)": {"bonds_to_the_centre": [{"ligand": "Me", "count": 1, "distances_Å": {"Se–C": 1.932}, "bond_order": 1.0, "relaxed_force_constant_N_per_m": 262, "ligand's_intrinsic_charge_e": -0.07}, {"ligand": "OH", "count": 1, "distances_Å": {"Se–O": 1.804}, "bond_order": 0.88, "relaxed_force_constant_N_per_m": 352, "ligand's_intrinsic_charge_e": -0.35}], "angles_degrees": {"C–Se–O": [98]}, "centre's_charge_e": {"intrinsic": 0.42, "Bader": 0.57}, "dipole_moment_D": 1.91, "highest_filled_level_eV": -6.33, "orbital_gap_eV": 5.4, "zero_point_energy_kJ_per_mol": 133.9, "entropy_at_298_K_J_per_mol_K": 303, "strongest_harmonic_infrared_bands_[cm⁻¹,km/mol]": [[359, 85], [668, 58], [1111, 48], [1466, 11], [3868, 81]], "atoms_Å": "Se 0.000 0.000 0.000; C -0.512 0.769 -1.697; H -1.577 0.614 -1.860; H 0.056 0.226 -2.454; H -0.259 1.826 -1.739; O -1.155 0.898 1.055; H -0.696 1.683 1.364"}}, {"species": "CH4", "name": "methane", "formula": "CH4", "smiles": "C", "spin": "singlet"}], "run_times": ["search over shapes, conformers and spins, with the learned potential OrbMol-v2, 4 runs (3 to 9 atoms): 13 to 28 s each on 4 vCPUs (AMD EPYC).", "PBE0-D3(BJ) relaxations and vibrations, in the DFT code, 4 runs (3 to 9 atoms): 7 to 142 s each on 4 vCPUs (AMD EPYC).", "single points in four functionals, with PBE0's charges and bond orders, in the DFT code, 5 runs (3 to 12 atoms): 13 to 199 s each on 4 vCPUs (AMD EPYC).", "CCSD(T) in a triple-zeta basis, and MP2 in a quadruple-zeta one, in the DFT code, 2 runs (7 to 9 atoms): 21 to 28 s each on 8 vCPUs (AMD EPYC).", "CCSD(T) in a triple-zeta basis, and MP2 in a quadruple-zeta one, in the DFT code, 2 runs (3 to 5 atoms): 3 to 5 s each on 4 vCPUs (AMD EPYC).", "search for the saddle point, with the learned potential OrbMol-v2 (12 atoms): 155 s on 4 vCPUs (AMD EPYC).", "PBE0-D3(BJ) saddle search and vibrations, in the DFT code (12 atoms): 281 s on 4 vCPUs (AMD EPYC).", "CCSD(T) in a triple-zeta basis, and MP2 in a quadruple-zeta one, in the DFT code (12 atoms): 48 s on 16 vCPUs (AMD EPYC)."]}